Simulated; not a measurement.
{"formula": "TiFeNiIr", "space_group": "Pmmm", "property": "magnetocrystalline anisotropy and orbital moments", "method": {"name": "r²SCAN with spin–orbit coupling, in the projected form, by second variation, summed by tetrahedra", "program": "dft", "known_error": "On 20 ferromagnetic metals in our tests, given their measured structures and orders, it had the measured easy direction for 16 and the anisotropy constant within a factor of two for 10, but another order can reverse its sign. r²SCAN has no unique form for spins that can tilt. On 60 random magnets with small cells, in the DFT code but with smearing, older PAW data and coarser k-meshes, the spin–orbit part in its multicollinear form, which we trust less, differed from the projected form's by a median of 21%, and had the other sign for 6. In the projected form, second variation came within 10% of self-consistent runs for 56 of the 58 of those that had both."}, "notes": ["The anisotropy is for 0 K, and includes the dipolar energy. We haven't tested the orbital moments against measurements.", "The remaining notes are on the crystal's structure and ground state.", "r²SCAN puts the magnetic metals Cr, Fe and Co too low in energy beside many of their compounds, so one that has been made can seem unstable, most of all where that element is among its competing phases.", "r²SCAN can give a metal moments that are too large, or that the real one lacks, and can choose the wrong order."], "caution": "Some of these results are doubtful; see the notes after them.", "values": {"anisotropy_constant_MJ_per_m3": 0.3, "anisotropy_energy_meV_per_magnetic_atom": 0.098, "easy_axis": "a", "hard_axis": "c", "direction_is_clear_of_the_k_point_error": false, "spin_magnetisation_T": 0.61, "orbital_moments_μB": {"spins along a": {"Ti": -0.013, "Fe": 0.077, "Ni": 0.004, "Ir": 0.043}, "spins along b": {"Ti": -0.01, "Fe": 0.083, "Ni": 0.016, "Ir": 0.036}}}, "structure": {"cell": {"a": 3.624, "b": 3.73, "c": 3.829}, "sites": [["Ti", "1a", 0, 0, 0], ["Fe", "1g", 0, 0.5, 0.5], ["Ni", "1d", 0.5, 0, 0.5], ["Ir", "1f", 0.5, 0.5, 0]], "relaxed_in": "r²SCAN", "starting_structure": "a calculated one from the Alexandria database"}, "ground_state": {"method": "r²SCAN", "program": "dft", "energy_above_hull_meV_per_atom": 55, "magnetic_order": "ferromagnetic"}, "notes_on_the_results": {"notes": ["Spin–orbit coupling is added to the collinear state by second variation. In r²SCAN the spin moments within atomic spheres are Ti −0.44, Fe 2.79, Ni 0.37, Ir 0.26 μB. The magnetic atoms are taken to be those of Fe.", "The easiest direction comes out as a. Spins along b cost 0.098 meV per magnetic atom more, and along c, the hardest, 1.594. The barrier between the first two is K = 0.30 MJ/m³, to within about 0.21 from the k-points and how they are summed. K is too near its error, so which direction is easier isn't settled.", "In meV per magnetic atom, the energy along b less that along a is made of +0.053 from spin–orbit coupling in second variation with smearing, +0.016 from removing the smearing and +0.029 from the dipolar fields between the atoms (without a sample's shape). Half the change in each element's spin–orbit energy is Ti +0.001, Fe −0.206, Ni −0.032, Ir +0.304. That splits what two elements cause together equally between them, and would add up to the first part if second order were exact.", "Orbital moments are means over a site's atoms, projected on orthogonalised (Löwdin) atomic orbitals, in second variation, and positive where parallel to the atom's spin.", "The anisotropy field 2|K|/M would be 1.25 T and the hardness 1.01, but no field, magnetic hardness or energy product is given as a value, since K's sign isn't settled.", "The elements' parts nearly cancel, so second variation may be far off a self-consistent result.", "The dipolar part is summed over the spin density of the run without spin–orbit coupling. It leaves out each atom's field on itself, taking an atom to be all the points that lie nearest to it. With touching spheres as the atoms, it would be +0.031 meV per magnetic atom, in place of +0.029.", "In its projected form, r²SCAN sees the spin density only along the direction that is being tested, so a tilt of the spins away from that direction has no exchange field.", "The finest k-mesh has 18,522 points. The directions' energies are summed on it by tetrahedra, which have no smearing but converge more slowly with the k-mesh. The density, the spin and orbital moments and the elements' shares have a Gaussian smearing of 0.1 eV. The PAW data and the cutoff, of 627 eV, are the defaults of the DFT code."]}, "run_times": {"this_property": ["r²SCAN single point (4 atoms, 686 k-points, spin-polarised): 9 s on 4 vCPUs (Intel Xeon).", "NumPy and SciPy, dipolar sum over the spin density: 1 s on 4 vCPUs (Intel Xeon).", "r²SCAN single point with force-theorem magnetic anisotropy, continued from the converged state, 2 runs (4 atoms, 686 k-points, spin-polarised): 78 s (5,488-point k-mesh for the non-self-consistent bands) and 3.0 min (18,522-point k-mesh for the non-self-consistent bands) on 4 vCPUs (Intel Xeon).", "Together these used 18 vCPU-minutes."]}}